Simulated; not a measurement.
{"formula": "La2Ni7", "space_group": "R-3m", "property": "surface energy and work function", "of": {"face": "(0 1 -1 2)", "terminations": ["Ni, with 2 Ni at 0.24 Å beneath it as cut", "LaNi2, with 2 Ni at 0.28 Å beneath it as cut"]}, "method": {"name": "r²SCAN on a slab", "program": "dft", "known_error": "In our r²SCAN tests on four faces of Fe and Ni, work functions were 0.25 to 1.0 eV too low, and Fe's mean surface energy matched measurement; other magnets' are untested."}, "notes": ["The slab was started in the crystal's magnetic order, and no other was tried at the face.", "The surface stress is rough: in our test on one face of a metal, it went from 0.8 to 1.9 N/m with the mesh and the thickness.", "The moments are sizes, for each element's outermost atoms, however deep those lie. Each is within a sphere whose radius is about 0.4 of its atom's shortest bond, so a change in that bond at the face changes the value by that alone.", "The cut breaks 33.5 La–Ni (2.86 to 3.26 Å), 23.9 Ni–Ni (2.44 to 2.88 Å) and 3.2 La–La (3.25 Å) bonds per nm², for the two new faces together.", "The slab's two sides differ, so its energy and stress are their means, and any pair of numbers is in the order of the terminations.", "The slab is bare and stoichiometric. A learned potential (PET-OMat) chose its cut and starting positions, from which r²SCAN relaxed it, with its middle held. A reconstruction may have been missed, and no other thickness was tried.", "The remaining notes are on the crystal's structure and ground state.", "r²SCAN can give a metal moments that are too large, or that the real one lacks, and can choose the wrong order."], "caution": "The crystal's structure or ground state is in some doubt; see the notes after the results.", "structure": {"cell": {"a": 4.991, "c": 36.709}, "sites": [["La", "6c", 0, 0, 0.3539], ["La", "6c", 0, 0, 0.4494], ["Ni", "3a", 0, 0, 0], ["Ni", "6c", 0, 0, 0.1129], ["Ni", "6c", 0, 0, 0.2211], ["Ni", "9d", 0.5, 0, 0.5], ["Ni", "18h", 0.166, 0.834, 0.9413]], "relaxed_in": "r²SCAN", "starting_structure": "a calculated one from the Materials Project", "slab": {"atoms": 54, "thickness_A": 12.6, "surface_cell": {"a": 4.99, "b": 12.57, "gamma": 90.0}}}, "values": {"mean_surface_energy_J_per_m2": 1.62, "work_function_eV": [3.88, 3.25], "mean_tensile_surface_stress_averaged_over_directions_N_per_m": 2.1, "outer_atoms_move_out_from_slab_middle_A": [{"Ni": -0.39}, {"Ni": -0.18, "La": 0.37}], "moment_within_spheres_of_topmost_atoms_μB": [{"Ni": 0.51}, {"Ni": 0.23}], "their_moment_within_spheres_in_the_crystal_μB": [{"Ni": 0.28}, {"Ni": 0.17}]}, "ground_state": {"method": "r²SCAN", "program": "dft", "energy_above_hull_meV_per_atom": 0, "magnetic_order": "ferromagnetic", "kind_of_order_is_decided_in_this_method": false}, "notes_on_the_results": {"notes": ["Another cut of this face gives 1.57 J/m², as the mean of its two sides.", "The remaining notes are on the crystal's structure and ground state.", "The magnetic order is undecided, since the lowest states are too close to rank with confidence."]}, "run_times": {"this_property": ["The learned potential PET-OMat, first guess at the structure, which DFT may not use (18 atoms): 11 s on 4 vCPUs (AMD EPYC).", "The learned potential PET-OMat, screening and relaxations of candidate slabs, 3 runs (at most 96 atoms): from 45 s (1 face) to 5.1 min (12 faces) on 16 vCPUs, summing to 6.7 min.", "r²SCAN relaxation in a fixed cell (18 atoms, 64 k-points, spin-polarised, cell with vacuum, 4 steps): 2.9 min on 4 vCPUs (Intel Xeon Platinum 8375C).", "r²SCAN relaxation in a fixed cell (36 atoms, 40 k-points, spin-polarised, cell with vacuum, 5 steps): 8 s on one H100 GPU.", "r²SCAN relaxation in a fixed cell, 4 runs (54 atoms, 24 k-points, spin-polarised, cell with vacuum): from 3.5 min (5 steps) to 21 min (11 steps) on 16 vCPUs, summing to 37 min.", "r²SCAN single point, 2 runs (18 atoms, spin-polarised): 2.4 min (121 k-points, cell with vacuum) and 5.9 min (726 k-points) on 4 vCPUs (Intel Xeon 6975P-C).", "r²SCAN single point, 8 runs (spin-polarised): from 2.1 min (36 atoms, 77 k-points, cell with vacuum) to 35 min (54 atoms, 55 k-points, cell with vacuum) on 16 vCPUs, summing to 1.7 h.", "Together these used 39 vCPU-hours and 8 s of an H100.", "These runs were for 6 cuts of its faces together."]}}